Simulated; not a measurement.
{"formula": "EuGdAgTe3", "space_group": "P2_1/m", "property": "plasma frequency and Fermi velocity", "method": {"name": "r²SCAN+rVV10", "program": "The DFT code and BoltzTraP2 26.3.1", "known_error": "In our tests on 28 metals, its plasma frequencies missed the measured ones by 13% in the median and were mostly too high, most of all in the magnets Fe and FeSn, at 1.7 and 2.6 times the measured."}, "notes": ["BoltzTraP2 interpolated the bands from 428 irreducible k-points. The sums over the Fermi surface are at 300 K, without spin–orbit coupling. The plasma frequency is Drude's, unscreened. All electrons are taken to have one mean free path λ, which isn't calculated. Correlations that make electrons heavier are left out.", "These are the figures of the magnetic order that is given, and can change much with that order.", "The remaining notes are on the crystal's structure and ground state.", "r²SCAN can make the volume of a compound of divalent Eu 5% too small."], "caution": "Some of these results are doubtful; see the notes after them.", "values": {"plasma_frequency_eV": 0.41, "rms_fermi_velocity_1e5_m_per_s": 1.34, "resistivity_times_mean_free_path_1e-16_ohm_m2": 707, "lowest_plasma_frequency_eV": 0.15, "highest_plasma_frequency_eV": 0.49, "resistivity_times_mean_free_path_along_best_axis_1e-16_ohm_m2": 492, "resistivity_times_mean_free_path_along_worst_axis_1e-16_ohm_m2": null, "spin_polarisation_of_current_percent": 100}, "structure": {"cell": {"a": 8.833, "b": 4.377, "c": 9.845, "beta": 103.64}, "sites": [["Ag", "2e", 0.0824, 0.25, 0.0808], ["Eu", "2e", 0.1926, 0.25, 0.7477], ["Gd", "2e", 0.677, 0.25, 0.6679], ["Te", "2e", 0.0883, 0.25, 0.3692], ["Te", "2e", 0.5717, 0.25, 0.3409], ["Te", "2e", 0.7399, 0.25, 0.9884]], "relaxed_in": "r²SCAN+rVV10", "starting_structure": "a calculated one from the Open Quantum Materials Database"}, "ground_state": {"method": "r²SCAN+rVV10", "program": "dft", "energy_above_hull_meV_per_atom": 0, "magnetic_order": "ferromagnetic", "kind_of_order_is_decided_in_this_method": false}, "notes_on_the_results": {"notes": ["The plasma frequency is 0.49 eV along b, 0.49 along a and 0.15 normal to the ab plane, with a root mean square of 0.41.", "The resistivity times λ is 492 × 10⁻¹⁶ Ω m² along b, 557 along a and 2400 normal to the ab plane, with a harmonic mean of 707. A product of over 999 isn't given as a value, since it is only rough, and the k-mesh's noise can make it far too low.", "The mean plasma frequency is 0.41 eV for the majority spin and 0.00 eV for the minority spin, which add in squares. In these sums the two spins have 0.11 and 0.00 states per eV and atom. With one relaxation time, the current's spin polarisation is 100%, in favour of the majority spin.", "A plasma frequency under 0.2 eV may be mostly the k-mesh's noise.", "r²SCAN+rVV10 puts europium's filled 4f states too high, so the real crystal may be a semiconductor, with no Fermi surface.", "In this method it has few carriers, whose number rests on a slight overlap of the bands, so these figures are only rough.", "The remaining notes are on the crystal's structure and ground state.", "The crystal's relaxation moved far from the starting structure.", "The magnetic order is undecided, since the lowest states are too close to rank with confidence.", "r²SCAN puts europium's filled 4f states too high, which often closes a gap, and then makes its magnetic order unreliable. In that functional the crystal's electrons nearly fill whole bands, so the real one may well be a semiconductor.", "Spin–orbit coupling takes the ground state's density of states at the Fermi level from 0.15 to 0.00 per eV per atom.", "r²SCAN+rVV10 can choose the wrong magnetic order in a metal."]}, "run_times": {"this_property": ["r²SCAN+rVV10 single point with band energies, 6 runs (12 atoms, 240 k-points, spin-polarised): from 74 s (bands at 64 k-points) to 2.8 min (bands at 171 k-points) on 16 vCPUs (Intel Xeon), summing to 10 min.", "BoltzTraP2, band interpolation and Boltzmann transport, 3 runs (12 atoms, 17 bands): from 4 s (64 irreducible k-points) to 5 s (428 irreducible k-points) on 4 vCPUs (AMD EPYC), summing to 13 s.", "Together these used 2.8 vCPU-hours."]}}